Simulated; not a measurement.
{"material": "amorphous Al₅₀Si₅₀ oxynitride with 7% N", "nominal_atomic_percent": {"Al": 18.58, "N": 4.4, "O": 58.44, "Si": 18.58}, "how_its_cells_were_made": "The learned potential PET-MAD-S 1.6 cooled 6 melts of about 99 atoms (starting temperature 3800 to 4200 K) at 84 to 92 K/ps, with its pressure corrected to DFT's, to 45% of their starting temperature, and then to 300 K in a few ps. VASP, in r²SCAN+rVV10 without spin, then relaxed each glass's atoms and volume at 0 K. Springs kept the hot anions from pairing. So fast a quench leaves more disorder than a real glass has, and the composition may really crystallise or unmix.", "cell": "Number 4 of 6. One cell's values scatter about the glass's.", "atoms_in_the_cell": {"Al": 18, "N": 4, "O": 57, "Si": 18}, "structure": {"method": "A learned potential's quench, last relaxed in r²SCAN+rVV10 by our DFT code.", "cubic_cell_side_angstrom": 10.614, "positions_angstrom": {"Al": [[0.62, 8.12, 4.67], [3.15, 8.94, 3.61], [3.95, 3.2, 7.82], [8.41, 9.61, 4.94], [8.99, 10.52, 1.74], [4.98, 2.89, 0.06], [3.1, 3.52, 2.26], [2.93, 9.27, 0.36], [4.08, 6.99, 5.41], [3.1, 3.62, 5.36], [1.47, 0.8, 2.61], [9.24, 6.58, 3.69], [10.37, 2.63, 1.91], [2.68, 4.88, 10.13], [8.84, 7.01, 0.86], [5.38, 2.0, 4.23], [1.02, 6.91, 9.93], [10.32, 3.95, 9.63]], "N": [[9.63, 2.99, 3.57], [2.76, 5.48, 5.81], [2.75, 5.4, 2.77], [6.68, 3.27, 4.6]], "O": [[10.6, 2.77, 6.23], [3.88, 2.97, 3.88], [6.65, 3.35, 10.51], [5.1, 0.81, 5.46], [9.48, 8.92, 1.3], [1.17, 9.13, 5.92], [10.29, 9.08, 8.03], [8.98, 6.75, 7.37], [5.57, 0.78, 2.88], [2.52, 7.45, 4.42], [7.8, 8.61, 8.77], [3.19, 0.07, 3.24], [5.44, 5.92, 5.13], [1.05, 1.33, 4.25], [0.92, 5.1, 10.29], [9.46, 3.14, 0.44], [7.43, 0.14, 1.03], [1.25, 8.33, 0.45], [10.4, 0.85, 1.84], [8.42, 5.38, 0.45], [1.43, 6.66, 8.23], [4.4, 2.36, 9.17], [5.18, 6.43, 1.81], [6.86, 9.37, 5.64], [9.4, 8.19, 4.49], [2.54, 2.67, 6.82], [6.96, 6.12, 8.89], [4.58, 10.03, 0.76], [9.06, 4.41, 8.57], [4.75, 3.69, 6.33], [10.31, 6.8, 2.02], [9.82, 7.27, 9.85], [3.75, 7.31, 7.25], [0.96, 0.64, 7.49], [2.31, 0.19, 1.09], [7.86, 6.96, 2.52], [3.79, 4.16, 0.61], [4.44, 8.78, 4.91], [2.9, 9.05, 9.22], [9.49, 10.5, 5.95], [1.54, 2.66, 1.98], [8.07, 10.38, 3.34], [0.37, 6.33, 4.42], [7.09, 7.68, 0.4], [6.07, 8.84, 2.59], [3.29, 8.14, 2.0], [3.26, 4.83, 8.42], [4.79, 9.67, 7.32], [2.96, 6.52, 0.13], [1.48, 3.92, 4.47], [7.17, 4.75, 6.78], [5.19, 8.0, 9.3], [8.43, 5.22, 4.33], [4.16, 2.06, 1.44], [7.55, 3.65, 2.23], [0.99, 9.02, 3.07], [0.83, 2.92, 8.8]], "Si": [[6.08, 4.5, 5.63], [8.1, 3.75, 3.76], [7.91, 3.91, 0.69], [9.25, 7.95, 8.43], [3.52, 6.52, 1.71], [1.87, 5.66, 4.25], [1.01, 2.24, 7.37], [0.16, 10.04, 6.8], [6.43, 7.42, 1.93], [8.08, 5.45, 7.88], [2.64, 6.03, 7.41], [6.67, 10.33, 2.38], [0.3, 8.32, 1.77], [0.29, 2.7, 4.63], [6.71, 7.61, 9.42], [5.36, 9.89, 5.81], [3.94, 0.49, 1.76], [4.1, 8.62, 8.29]]}}, "density": {"method": "The volume that VASP's r²SCAN+rVV10 gave after the learned potential's quench.", "known_error": "It was 4% from the measured density (root mean square) in 45 oxide glasses and dense films.", "g_per_cm3": 2.72}, "thermal_conductivity": {"method": "Calculated by the harmonic theory of Allen and Feldman, in r²SCAN+rVV10 without spin, by our plane-wave PAW DFT code. That relaxed the cell's atoms again at its volume, to 0.003 eV/Å, and found its force constants by perturbation theory, at 500 eV and Γ. They were interpolated to 4×4×4 wavevectors, with the long-ranged forces of the Born charges. A mode's diffusivity sums its couplings to the others by the heat flux, and we gave that sum's delta function a Gaussian's standard deviation of 1.6 meV, which is four spacings of the lower half of the modes. The modes have Bose–Einstein statistics, and the structure is frozen at every temperature. Anharmonicity, the long free paths of sound waves, any electrons' heat and a film's interfaces are left out.", "known_error": "It usually reads low, and it failed its check on films. For about 55 bulk oxide glasses at room temperature, it gave a median 0.8 of the measured value, and 0.65 to 1.1 for eight in ten. About a quarter of those were measured as diffusivities, which we multiplied by our own heat capacities. For 19 oxide and nitride films the median was 0.8 too, but that range was 0.5 to 1.6, and it predicted the changes between one laboratory's films no better than assuming none. In–Zn and In–Ga–Zn oxides read 0.45 to 0.75, and no oxide of Hf or Zr could be checked. Other temperatures are nearly unchecked, and the cold values can be much lower still, as Si₃N₄'s was at 100 K.", "at_300_k_w_per_m_k": 1.06, "along_x_y_and_z_at_300_k_w_per_m_k": [1.22, 0.972, 0.988], "by_temperature_w_per_m_k": {"100 K": 0.429, "150 K": 0.659, "200 K": 0.833, "250 K": 0.963, "300 K": 1.06, "400 K": 1.19, "500 K": 1.27, "600 K": 1.32}}, "dielectric_response": {"method": "Perturbation theory in r²SCAN+rVV10 by our DFT code, on a shifted 2×2×2 mesh, with the ions' part from the harmonic modes at Γ. One soft mode can dominate that part in a cell.", "known_error": "These weren't themselves checked against measurements. In 356 oxide cells both constants were a median 2% above those of a method in VASP, whose static constant erred by about 25% against measured oxides. That one was 1.6 to 1.8 times too high for five of nine films with much La or Zr, and only 0.4 to 0.6 of the four highest measured constants, those of Nb₂O₅, SrTa₂O₆, LaLuO₃ and a bismuth borate.", "electronic_dielectric_constant": 2.56, "static_dielectric_constant": 5.99, "mean_born_charges_e": {"Al": 2.74, "N": -2.06, "O": -1.73, "Si": 3.19}}, "run_times": ["r²SCAN+rVV10 relaxation, perturbation theory with a field and Allen–Feldman sums in our DFT code (97 atoms): 551 s on 16 vCPUs (AMD EPYC)."]}